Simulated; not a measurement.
{"formula": "AgCrTiS4", "space_group": "P1", "property": "orbital make-up of the electronic states", "method": {"name": "r²SCAN, with Löwdin's projections of the states", "program": "our DFT code", "known_error": "In our tests on 61 crystals, our DFT code and VASP agreed within 0.05 eV on a centre and 1 point on a share nine times in ten, but another choice of orbitals often changes a share by 10 to 60% of itself, and typically moves a centre by 0.1 eV, or by 0.3 for an early metal's d and 0.7 for a metal's p."}, "notes": ["Our DFT code projects the states on free atoms' orbitals, made orthogonal by Löwdin's method, and our own script averages over energy, so counts and shares are approximate.", "A shell's centre is the mean energy of the middle 80% of its filled states, over all its element's atoms, and its marks are the means around their 10% and 90% points. Its count includes its share of the bonds, so a formally empty shell has one too.", "The shares of the highest filled and the lowest empty state are means over any states that are degenerate with them. Those within 0.3 eV can differ, since a flatter band nearby can outweigh that state.", "The rest of the states lies in shells that aren't named, such as most elements' outer s, or in no orbital, as between the atoms. Most metals' empty p shells aren't projected on, so their neighbours' counts and shares take in part of that weight.", "The remaining notes are on the crystal's structure and ground state.", "r²SCAN can choose the wrong magnetic order, or give one to a crystal that really has none."], "caution": "The crystal's structure or ground state is in some doubt; see the notes after the results.", "structure": {"cell": {"a": 5.989, "b": 6.926, "c": 13.814, "alpha": 75.56, "beta": 89.68, "gamma": 89.92}, "sites": [["Ag", "1a", 0, 0, 0], ["Ag", "1a", 0.0165, 0.2492, 0.5216], ["Ag", "1a", 0.0259, 0.7312, 0.5247], ["Ag", "1a", 0.6638, 0.4871, 0.0281], ["Cr", "1a", 0.0127, 0.1263, 0.7561], ["Cr", "1a", 0.1612, 0.1255, 0.249], ["Cr", "1a", 0.1608, 0.6321, 0.2486], ["Cr", "1a", 0.5055, 0.3796, 0.7546], ["Ti", "1a", 0.0336, 0.6173, 0.7576], ["Ti", "1a", 0.5099, 0.9018, 0.7567], ["Ti", "1a", 0.6252, 0.8756, 0.2508], ["Ti", "1a", 0.6253, 0.3754, 0.2506], ["S", "1a", -0.0105, 0.3324, 0.3427], ["S", "1a", -0.0126, 0.8303, 0.3461], ["S", "1a", 0.1766, 0.8267, 0.8607], ["S", "1a", 0.1796, 0.3231, 0.8606], ["S", "1a", 0.3129, 0.4306, 0.1437], ["S", "1a", 0.321, 0.9321, 0.1416], ["S", "1a", 0.3429, 0.1852, 0.651], ["S", "1a", 0.3529, 0.6822, 0.6516], ["S", "1a", 0.4838, 0.0756, 0.3559], ["S", "1a", 0.4838, 0.5747, 0.3557], ["S", "1a", 0.6757, 0.5824, 0.8502], ["S", "1a", 0.6771, 0.0837, 0.8594], ["S", "1a", 0.8276, 0.1716, 0.1495], ["S", "1a", 0.8404, 0.4264, 0.6551], ["S", "1a", 0.8273, 0.6851, 0.1488], ["S", "1a", 0.8448, 0.9321, 0.6527]], "relaxed_in": "r²SCAN", "starting_structure": "a calculated one from the Alexandria database"}, "values": {"filled_shells": {"Ag 4d": {"electrons_per_atom": 9.8, "centre_eV": -3.35, "lower_mark_eV": -4.7, "upper_mark_eV": -1.7}, "Cr 3d": {"electrons_per_atom": 4.7, "centre_eV": -2.23, "lower_mark_eV": -5.5, "upper_mark_eV": -0.7}, "Ti 3d": {"electrons_per_atom": 2.6, "centre_eV": -3.1, "lower_mark_eV": null, "upper_mark_eV": -1.1}, "S 3p": {"electrons_per_atom": 4.7, "centre_eV": -3.02, "lower_mark_eV": -5.0, "upper_mark_eV": -0.9}}, "shares_within_0.3_eV_of_the_valence_band_top_percent": {"S 3p": 71, "Cr 3d": 12, "Ag 4d": 8, "Ti 3d": 6, "the rest": 3}, "shares_within_0.3_eV_of_the_conduction_band_bottom_percent": {"Ti 3d": 70, "S 3p": 13, "Cr 3d": 10, "Ag 4d": 1, "the rest": 6}, "shares_of_the_highest_filled_state_percent": {"S 3p": 85, "Ag 4d": 6, "Ti 3d": 5, "Cr 3d": 2, "the rest": 1}, "shares_of_the_lowest_empty_state_percent": {"Ti 3d": 77, "S 3p": 13, "Cr 3d": 3, "Ag 4d": 1, "the rest": 7}}, "ground_state": {"method": "r²SCAN", "program": "our DFT code", "energy_above_hull_meV_per_atom": 15, "magnetic_order": "antiferromagnetic"}, "notes_on_the_results": {"notes": ["Part of Ti 3d lies far down, among the s bands, which pull its lower mark down to −8.0 eV, so that isn't given as a value.", "Energies are from the valence-band top, and states are counted down to −12 eV, or −17 for Cr 3d, Ti 3d and S 3p. A shell may have gaps between its marks, so its centre is a mean and needn't be a level. Weight in a distant band can pull a mark far out, and the centre too.", "The remaining notes are on the crystal's structure and ground state.", "Another structure of this formula, one from the Materials Project in space group I2_12_12_1, lies 11 meV per atom below the crystal.", "Without a U, the gap in r²SCAN of a compound with moments on an open d shell can be several times too narrow."]}, "run_times": {"this_property": ["Our DFT code, r²SCAN single point with density of states (56 atoms, 45 k-points, 250-point k-mesh for the density of states, spin-polarised): 52 min on 16 vCPUs (AMD EPYC)."]}}